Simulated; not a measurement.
{"material": "amorphous SiO₂/largely crystalline HfO₂ with an oxide layer of 50% Tc and 50% Y, at 3.6×10¹⁴ cations/cm²", "family": "thinner and thicker dipole layers between amorphous silica and largely crystalline hafnia", "design": {"dopant": "Tc", "codopant": "Y", "share": 50, "cations": 4}, "added_cations_1e14_per_cm2": {"Tc": 1.81, "Y": 1.81}, "method": "Learned potentials made this structure. NEP89 quenched the two films, and PET-MAD relaxed them, and then, with every mass set to 25 u, melted the middle of the stack at 5000 K, held it at 3200 K for 4.5 ps, cooled it to 1400 K in 9 ps and then to 100 K, and relaxed it. r²SCAN at 500 eV (PAW, Γ point, dipole correction) then relaxed it for up to 12 steps, towards 0.12 eV/Å. Atoms tagged 0 stayed where the potentials put them, and those tagged 2 moved as one body. The undoped stacks' and crystalline oxides' values were calculated beforehand in the DFT code, with the same PAW files. A threshold shift is the vacuum step of a blank, which is the same stack with a layer of HfO₂, less this stack's. In trials with Tc alone, at eight cations a cell, no chain of bonds joined the silica to the hafnia in 8 of 11 cells. The shift of such a cell is that of two separate faces with the oxide between them, and not of a bonded gate stack. The blank's layer has as many cations as this one. What HSE06 adds to the blank is taken from a blank with eight. No cell was tested for whether bonds still join the silica to the hafnia.", "check_against_measurements": "At this dose the method failed its check. With La, Al and Y, mean shifts from the blank were 0.165 V off, where predicting no shift gives 0.166, though the three came out in the measured order. From the stack with no layer, which wasn't the check's zero, they were 0.05 V off. The measured values were interpolated or scaled from other doses, and the other elements and quantities are unchecked at this one. No measured shift was compared for Tc. Measured with Y alone, in other stacks: −0.14 V for 0.1 nm of its oxide, and −0.22 V for 0.7 nm (Zheng et al., IEEE Transactions on Electron Devices, 2022).", "limits": "There is no silicon channel, gate metal or fixed charge, and the layer was put at the interface by hand. The potentials have no explicit long-range electrostatics. PET-MAD's energies favour large dipoles more than r²SCAN's do, so it probably exaggerates differences between layers. The slab's free faces can set its gap. The melt's height is fixed by an assumed volume for each oxide, which the added thickness mostly repeats.", "note": "This is one small glass. Its step scatters from glass to glass by 0.6 to 1.2 V, depending on the layer, so only the mean of many is a prediction. A state's shares are as the DFT code divides it among the atoms, and another division would give other shares.", "zero_of_the_shifts": "The blank only adds HfO₂ to HfO₂, which should shift nothing, yet its vacuum step lies 0.21 ± 0.05 V from that of the stack with no layer, for an unknown cause. So the zero of these shifts is unsure by about that much, and those from the blank were mostly more negative than the measured ones.", "threshold_shift_of_all_cells_V": {"mean": -0.266, "standard_error": 0.083, "cells": 114, "mean_from_the_stack_with_no_layer": -0.044}, "r2SCAN": {"vacuum_step_hafnia_less_silica_eV": -0.926, "slab_gap_eV": 1.066, "highest_filled_state_shares": {"O": 0.95, "Si": 0.0, "Hf": 0.05, "Y": 0.0, "Tc": 0.0}, "lowest_empty_state_shares": {"O": 0.49, "Si": 0.0, "Hf": 0.01, "Y": 0.01, "Tc": 0.48}, "threshold_shift_V": -0.246, "largest_force_left_eV_per_angstrom": 0.092, "dopants": {"Tc": {"effective_coordination_number": 3.97, "oxygen_bond_angstrom": 1.715, "share_of_its_oxygens_on_Si": 0.0, "share_of_its_oxygens_on_Hf": 0.5}, "Y": {"effective_coordination_number": 5.32, "oxygen_bond_angstrom": 2.258, "share_of_its_oxygens_on_Si": 0.4, "share_of_its_oxygens_on_Hf": 0.5}}, "Si_O_Si_bridges": 45, "oxygens_on_one_Si": 6, "O_O_bonds": 0}, "structure_from_the_learned_potentials": {"cell_angstrom": [10.5, 10.5, 29.0], "elements": "O Si O Si O O O Si O O Si Si O O Si Si O Si O Si O O O O O O Si O O Si Si O Si O O O O O O O O O Si O Si Si Si Si O O O O O O O O Si Si O O O O Si Si O O Si O O O O Si O O Hf O Hf O O O O O O O Hf Hf O Hf O O O O O O O O O O O Hf O Hf O O O Hf Hf O Hf O Hf O O O O Hf O O O O O Hf Hf Hf O Hf O Hf O O O O O Hf Hf O Hf Hf Hf O Hf O Hf O O O O Y O O O O O Tc Tc O O Y", "tags": "10011010111001110001011000111001110010000001100101111000100010110011111012112111111111122212211122222221211122212221212122211111222121122221112211111111111111", "positions_angstrom": [[3.73, 4.234, 15.544], [8.084, 5.656, 6.736], [2.458, 1.23, 7.933], [1.716, 0.867, 12.276], [4.036, 6.038, 10.032], [4.621, 7.228, 5.642], [2.426, 3.127, 9.963], [8.967, 0.831, 7.321], [4.163, 7.011, 12.379], [5.779, 8.027, 10.513], [2.836, 3.498, 11.466], [7.81, 8.662, 6.938], [7.625, 8.585, 8.571], [8.687, 6.79, 11.034], [3.12, 6.347, 11.338], [6.562, 9.156, 9.662], [8.011, 5.58, 8.365], [2.859, 3.557, 5.904], [8.404, 7.239, 6.41], [8.444, 7.067, 12.654], [5.014, 1.647, 7.379], [8.305, 0.328, 13.013], [8.729, 1.76, 10.816], [6.356, 9.006, 6.306], [0.539, 3.223, 8.101], [4.599, 8.04, 8.105], [5.737, 2.614, 11.357], [9.151, 4.345, 10.393], [6.821, 7.191, 12.793], [5.016, 5.669, 6.056], [3.93, 6.607, 8.531], [7.218, 10.087, 10.78], [1.241, 7.399, 9.359], [2.432, 4.998, 11.908], [9.648, 1.973, 6.372], [4.716, 5.544, 7.634], [1.298, 0.636, 10.692], [10.43, 6.488, 9.089], [6.643, 5.344, 5.972], [5.637, 10.237, 8.895], [2.336, 6.854, 8.289], [2.965, 3.714, 7.515], [6.07, 1.26, 8.526], [7.029, 3.489, 11.871], [5.524, 7.869, 12.114], [10.417, 3.417, 6.582], [4.815, 8.59, 6.576], [8.498, 0.267, 11.443], [9.85, 0.458, 8.615], [9.693, 9.785, 10.948], [7.968, 7.567, 16.026], [2.087, 2.452, 12.414], [1.876, 7.271, 10.866], [3.967, 4.629, 5.309], [7.546, 1.38, 7.879], [0.984, 8.976, 9.181], [4.668, 0.199, 13.098], [3.644, 0.997, 6.791], [3.87, 9.921, 6.36], [9.304, 4.615, 6.352], [4.443, 3.525, 11.598], [1.226, 3.705, 5.6], [9.036, 5.825, 9.702], [8.665, 3.235, 11.49], [8.76, 9.914, 6.533], [3.258, 1.998, 5.544], [0.231, 10.258, 9.803], [5.334, 9.271, 12.833], [5.922, 2.245, 9.799], [9.271, 8.257, 13.484], [0.606, 0.444, 13.356], [2.073, 2.758, 8.467], [8.45, 2.561, 20.014], [3.207, 9.04, 21.87], [6.599, 1.729, 19.478], [6.308, 2.974, 15.539], [1.455, 7.926, 22.155], [2.623, 10.423, 18.174], [8.41, 7.958, 20.016], [10.104, 4.938, 19.155], [1.429, 7.732, 19.98], [4.892, 0.478, 14.671], [5.259, 0.024, 19.74], [8.842, 5.873, 13.672], [3.412, 6.679, 19.292], [9.906, 1.03, 19.528], [0.027, 9.875, 18.801], [10.206, 0.013, 23.258], [8.454, 4.111, 23.684], [4.953, 4.11, 23.691], [2.249, 5.095, 19.614], [8.457, 1.305, 23.633], [1.457, 9.365, 23.682], [2.78, 7.596, 17.689], [1.46, 2.066, 19.969], [8.995, 4.644, 16.208], [10.205, 9.041, 21.868], [8.454, 9.363, 23.684], [4.955, 6.554, 23.634], [3.207, 5.26, 23.26], [10.202, 1.264, 21.673], [3.207, 0.01, 23.26], [1.452, 6.555, 23.627], [1.338, 4.753, 16.913], [1.451, 1.306, 23.63], [1.332, 8.963, 17.58], [8.78, 3.951, 18.053], [6.842, 3.452, 18.216], [6.705, 0.011, 23.26], [3.208, 3.791, 21.869], [8.454, 2.675, 22.158], [9.323, 3.257, 12.936], [6.701, 3.792, 21.87], [3.207, 1.264, 21.678], [4.956, 9.362, 23.687], [9.605, 10.111, 14.358], [6.7, 6.514, 21.678], [3.198, 2.839, 18.024], [6.703, 9.042, 21.868], [10.437, 7.273, 17.592], [10.205, 6.513, 21.674], [8.454, 7.926, 22.158], [6.704, 5.26, 23.262], [1.419, 3.669, 18.716], [4.705, 5.419, 18.235], [10.143, 6.953, 19.514], [10.16, 2.45, 18.046], [6.345, 1.054, 15.849], [1.458, 4.113, 23.684], [3.206, 6.514, 21.676], [4.959, 1.305, 23.636], [5.521, 1.311, 12.272], [8.456, 6.552, 23.628], [3.467, 1.161, 19.393], [4.99, 3.689, 17.33], [10.206, 3.789, 21.869], [4.955, 7.924, 22.159], [1.457, 2.675, 22.156], [10.206, 5.261, 23.257], [4.985, 7.824, 20.062], [6.586, 9.023, 19.628], [1.279, 3.058, 14.815], [4.954, 2.674, 22.16], [6.704, 1.266, 21.676], [8.216, 0.423, 15.646], [5.508, 1.436, 17.62], [3.131, 0.121, 12.6], [10.066, 6.89, 15.42], [4.893, 2.61, 20.056], [6.05, 8.225, 17.71], [7.907, 0.128, 19.245], [1.475, 5.85, 14.463], [0.383, 9.049, 15.713], [6.804, 6.784, 17.032], [2.013, 4.457, 15.342], [6.044, 5.686, 15.955], [7.715, 5.996, 18.262], [7.966, 4.026, 14.369]]}, "structure_after_r2SCAN": {"cell_angstrom": [10.5, 10.5, 29.0], "elements": "O Si O Si O O O Si O O Si Si O O Si Si O Si O Si O O O O O O Si O O Si Si O Si O O O O O O O O O Si O Si Si Si Si O O O O O O O O Si Si O O O O Si Si O O Si O O O O Si O O Hf O Hf O O O O O O O Hf Hf O Hf O O O O O O O O O O O Hf O Hf O O O Hf Hf O Hf O Hf O O O O Hf O O O O O Hf Hf Hf O Hf O Hf O O O O O Hf Hf O Hf Hf Hf O Hf O Hf O O O O Y O O O O O Tc Tc O O Y", "tags": "10011010111001110001011000111001110010000001100101111000100010110011111012112111111111122212211122222221211122212221212122211111222121122221112211111111111111", "positions_angstrom": [[3.749, 4.164, 15.304], [8.084, 5.656, 6.736], [2.458, 1.23, 7.933], [1.749, 0.83, 12.219], [4.028, 6.028, 10.027], [4.621, 7.228, 5.642], [2.434, 3.126, 9.957], [8.967, 0.831, 7.321], [4.133, 7.009, 12.37], [5.772, 8.01, 10.488], [2.896, 3.48, 11.443], [7.81, 8.662, 6.938], [7.625, 8.585, 8.571], [8.628, 6.8, 10.951], [3.106, 6.327, 11.327], [6.557, 9.149, 9.654], [8.011, 5.58, 8.365], [2.859, 3.557, 5.904], [8.404, 7.239, 6.41], [8.408, 7.052, 12.565], [5.014, 1.647, 7.379], [8.309, 0.398, 12.967], [8.748, 1.744, 10.727], [6.356, 9.006, 6.306], [0.539, 3.223, 8.101], [4.599, 8.04, 8.105], [5.758, 2.607, 11.33], [9.165, 4.344, 10.34], [6.788, 7.118, 12.754], [5.016, 5.669, 6.056], [3.93, 6.607, 8.531], [7.232, 10.067, 10.77], [1.238, 7.398, 9.352], [2.449, 4.961, 11.9], [9.648, 1.973, 6.372], [4.716, 5.544, 7.634], [1.298, 0.668, 10.64], [10.43, 6.488, 9.089], [6.643, 5.344, 5.972], [5.637, 10.237, 8.895], [2.336, 6.854, 8.289], [2.965, 3.714, 7.515], [6.07, 1.26, 8.526], [7.08, 3.429, 11.853], [5.509, 7.833, 12.083], [10.417, 3.417, 6.582], [4.815, 8.59, 6.576], [8.511, 0.275, 11.4], [9.85, 0.458, 8.615], [9.712, 9.785, 10.943], [8.03, 7.515, 15.805], [2.238, 2.38, 12.396], [1.852, 7.24, 10.864], [3.967, 4.629, 5.309], [7.546, 1.38, 7.879], [0.984, 8.976, 9.181], [4.639, 0.146, 13.008], [3.644, 0.997, 6.791], [3.87, 9.921, 6.36], [9.304, 4.615, 6.352], [4.5, 3.571, 11.551], [1.226, 3.705, 5.6], [9.034, 5.826, 9.67], [8.713, 3.209, 11.41], [8.76, 9.914, 6.533], [3.258, 1.998, 5.544], [0.235, 10.262, 9.787], [5.38, 9.246, 12.793], [5.944, 2.265, 9.773], [9.221, 8.261, 13.356], [0.624, 0.433, 13.285], [2.073, 2.758, 8.467], [8.435, 2.491, 19.733], [3.176, 8.954, 21.586], [6.579, 1.651, 19.225], [6.328, 2.904, 15.318], [1.424, 7.84, 21.871], [2.632, 10.325, 17.921], [8.372, 7.876, 19.732], [10.075, 4.861, 18.887], [1.404, 7.664, 19.678], [4.817, 0.45, 14.575], [5.233, -0.047, 19.484], [8.866, 5.844, 13.527], [3.38, 6.567, 19.05], [9.883, 0.946, 19.252], [0.02, 9.795, 18.568], [10.175, -0.073, 22.974], [8.423, 4.025, 23.4], [4.922, 4.024, 23.407], [2.188, 5.0, 19.372], [8.426, 1.219, 23.349], [1.426, 9.279, 23.398], [2.781, 7.461, 17.422], [1.425, 1.982, 19.7], [9.023, 4.583, 16.015], [10.174, 8.955, 21.585], [8.423, 9.277, 23.4], [4.924, 6.468, 23.35], [3.176, 5.174, 22.976], [10.171, 1.178, 21.389], [3.176, -0.076, 22.977], [1.421, 6.469, 23.343], [1.368, 4.782, 16.698], [1.42, 1.22, 23.346], [1.357, 8.856, 17.388], [8.758, 3.845, 17.831], [6.816, 3.37, 17.96], [6.674, -0.075, 22.976], [3.177, 3.705, 21.585], [8.422, 2.589, 21.874], [9.416, 3.24, 12.829], [6.67, 3.706, 21.586], [3.176, 1.178, 21.394], [4.925, 9.276, 23.403], [9.613, 10.074, 14.272], [6.669, 6.428, 21.394], [3.144, 2.746, 17.744], [6.672, 8.956, 21.584], [10.418, 7.188, 17.349], [10.174, 6.427, 21.39], [8.423, 7.84, 21.874], [6.673, 5.174, 22.978], [1.388, 3.574, 18.455], [4.654, 5.31, 17.988], [10.111, 6.868, 19.259], [10.147, 2.368, 17.758], [6.354, 0.996, 15.654], [1.427, 4.027, 23.4], [3.175, 6.428, 21.392], [4.928, 1.219, 23.352], [5.464, 1.286, 12.193], [8.426, 6.466, 23.344], [3.446, 1.079, 19.132], [4.948, 3.592, 17.12], [10.175, 3.703, 21.585], [4.924, 7.838, 21.875], [1.426, 2.589, 21.872], [10.175, 5.175, 22.973], [4.958, 7.743, 19.768], [6.558, 8.948, 19.372], [1.265, 3.036, 14.655], [4.923, 2.588, 21.877], [6.673, 1.18, 21.392], [8.23, 0.326, 15.576], [5.469, 1.363, 17.381], [3.122, -0.013, 12.477], [10.131, 6.837, 15.202], [4.86, 2.55, 19.753], [6.043, 8.158, 17.416], [7.88, 0.052, 18.969], [1.522, 5.811, 14.25], [0.406, 8.975, 15.52], [6.84, 6.743, 16.756], [2.034, 4.425, 15.148], [6.052, 5.656, 15.7], [7.66, 5.918, 18.011], [7.986, 3.981, 14.208]]}, "run_times": ["melt and quench of 2 cells with the learned potential PET-MAD, 64 runs (158 atoms): 2,080 to 5,128 s each on 4 vCPUs (AMD EPYC, Intel Xeon).", "r²SCAN relaxation, 128 runs (158 atoms): 125 to 677 s each on 16 vCPUs (AMD EPYC, Intel Xeon).", "HSE06 single point, 3 runs (158 atoms): 720 to 1,061 s each on 16 vCPUs (AMD EPYC)."]}